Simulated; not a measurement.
{"formula": "Ba2InSbO6", "space_group": "Fm-3m", "property": "point defect", "of": {"defect": "Sn on In's site"}, "method": {"name": "r²SCAN supercell at one k-point, searched from several starting structures in PBEsol, corrected for its size, and set against HSE06's band edges", "program": "VASP 6.6.1, with our DFT code for the band edges and the permittivity, and pydefect 0.10.1 for the correction", "known_error": "Twenty donors' levels were 0.15 eV from measured ones on average, but the seven deeper than 0.1 eV were 0.4 off and the worst 1.4; formation energies were 0.5 eV off for Schottky and Frenkel pairs, nearly all in halides, and a like calculation of neutral oxygen vacancies was 0.8 eV off."}, "notes": ["Charges from +1 to −1 were calculated, in a supercell of 60 atoms whose images lie 10.2 Å apart. There, at one mean-value k-point, away from Γ, VASP relaxed nine defect structures with PBEsol, and then, with r²SCAN, the best at each charge that the defect held. A relaxation stops, often at its first step in the second functional, once it is predicted to gain under 4 meV more in the first or 8 meV in the second, and that gain is counted. One that runs out of steps may have up to 50 meV left. The size correction (after Kumagai and Oba) uses a static permittivity of 18.2.", "O₂ is taken as no richer than at 1000 K and 1 bar, and all else is at 0 K.", "The remaining notes are on the crystal's structure and ground state.", "The gap of an oxide of Zn, Cd, In or tetravalent Sn in r²SCAN is often half the real one."], "caution": "Some of these results are doubtful; see the notes after them.", "structure": {"cell": {"a": 8.291}, "sites": [["Ba", "8c", 0.25, 0.25, 0.25], ["In", "4a", 0, 0, 0], ["Sb", "4b", 0.5, 0.5, 0.5], ["O", "24e", 0.26, 0, 0]], "relaxed_in": "r²SCAN", "starting_structure": "a calculated one from the Materials Cloud three-dimensional crystals database, as copied in the data set Massive Atomic Diversity"}, "values": {"host_band_gap_eV": 2.62, "stable_charges": [1, 0], "transition_levels": [{"charges": "+1/0", "above_valence_band_eV": 2.61, "below_conduction_band_eV": 0.01, "kind": "shallow donor"}], "formation_energy_with_fermi_level_at_valence_band_top_eV": {"+1": -2.77, "0": -0.17}, "formation_energy_with_fermi_level_in_mid_gap_eV": -1.46, "growth_for_these_energies": {"favours_the_defect": "most", "chemical_potentials_from_elements_at_0_K_eV": {"Sn": -1.72, "In": -2.16}, "in_equilibrium_with": ["solid BaSb₂O₆ from the Materials Project", "solid Ba₄Sb₂O₉ (structure by analogy)", "solid Ba₂Sb₂O₅ from the Materials Project", "solid BaSnO₃ from the Materials Project"]}}, "ground_state": {"method": "r²SCAN", "program": "our DFT code", "energy_above_hull_meV_per_atom": 0, "magnetic_order": "none"}, "notes_on_the_results": {"notes": ["Its formation energy is below zero at every Fermi level, so either the crystal takes up this defect in bulk, or a competing phase that would limit it isn't listed.", "Aligned by the mean electrostatic potential, HSE06's valence-band top lies 0.83 eV below r²SCAN's, and its conduction-band bottom 0.21 eV above r²SCAN's, whose gap is 1.57 eV with the supercell's settings. These values leave out spin–orbit coupling, which hardly changes the ground state's gap. Unless it is said below, a deep level stays put while those edges move, so its depth changes by that edge's shift.", "The level (+1/0) is shallow: no deeper state of its electron was found by a search that began in PBEsol, and a hydrogen-like model with a calculated band mass of 0.21 free-electron masses binds it by under 0.01 eV.", "At a charge of +1, it has 6 O at 2.08 Å, where In had 6 O at 2.16 Å.", "At a charge of −1 the extra electrons spread widely from each of the search's usual starting structures that settled in PBEsol, whose conduction band lies too low. So three distorted starting structures were relaxed again at a k-point where that band lies 1.40 eV higher. None gave a settled structure with those electrons localised in the gap. A DX centre isn't ruled out.", "Only the nearest neighbours are listed, so longer bonds may be left out. HSE06 often makes so wide a gap too narrow, by a few tenths of an eV or, in the widest, by over 2 eV, so levels may lie further from one edge or both than is given, and one just inside the true gap may be missed. The edges' error also passes into the formation energies of charged states, and of those with a shallow or localised carrier."]}, "run_times": {"this_property": ["Our DFT code, HSE06 single point (10 atoms, 4×4×4 k-mesh): 19 s on 16 vCPUs (AMD EPYC).", "Our DFT code, r²SCAN single point with band energies (10 atoms, 5×5×5 k-mesh, bands at 4 k-points): 6 s on 4 vCPUs (AMD EPYC).", "Our DFT code, r²SCAN DFPT Γ-point phonons, permittivity and Born charges with their ground state (10 atoms, 5×5×5 k-mesh, further k-points of its own for the field's response): 25 s on 16 vCPUs (AMD EPYC).", "pydefect, finite-size charge corrections, 8 runs: 2 s each on 4 vCPUs (AMD EPYC), summing to 16 s.", "Its runs, timed or not, include those on the perfect crystal, and any on an element, but not those behind its hull of competing phases."]}}